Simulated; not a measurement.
{"formula": "LiBaB9O15", "space_group": "R-3c", "property": "relaxed structure and ground state", "method": {"name": "PBE", "program": "dft", "in_general": "The crystal is relaxed with density functional theory in a plane-wave PAW code, using PBE, a GGA functional, with spin. DFT starts from a learned potential's guess (PET-MAD or PET-OMat) where that lies near the starting structure, and from the starting structure too where the guess goes far. A few collinear magnetic orders are tried wherever a moment survives, and the relaxation keeps the starting symmetry unless such an order lowers it. All this is at 0 K, for perfectly ordered crystals, without zero-point energy, spin–orbit coupling, a Hubbard U or long-range dispersion forces."}, "values": {"volume_Å3_per_atom": 11.91, "density_g_per_cm3": 2.58, "formation_energy_eV_per_atom": -2.534, "band_gap_eV": 5.69, "least_direct_gap_eV": 5.69, "magnetic_order": "none"}, "structure": {"cell": {"a": 11.152, "c": 17.245}, "sites": [["Li", "6a", 0, 0, 0.25], ["Ba", "6b", 0, 0, 0], ["B", "18e", 0.4308, 0, 0.25], ["B", "36f", 0.0668, 0.2706, 0.1898], ["O", "18e", 0.1734, 0, 0.25], ["O", "36f", 0.0167, 0.267, 0.9708], ["O", "36f", 0.1032, 0.5507, 0.795]], "relaxed_in": "PBE", "starting_structure": "a measured one from the Crystallography Open Database", "before_relaxation": {"space_group": "R-3c", "cell": {"a": 10.964, "c": 17.033}, "sites": [["Li", "6a", 0, 0, 0.25], ["Ba", "6b", 0, 0, 0], ["B", "18e", 0.4306, 0, 0.25], ["B", "36f", 0.0646, 0.268, 0.1887], ["O", "18e", 0.1716, 0, 0.25], ["O", "36f", 0.016, 0.2688, 0.9725], ["O", "36f", 0.1067, 0.5514, 0.7933]]}}, "measured": ["The calculation began from the structure of COD 4336051 (Wu et al., Inorganic Chemistry, 2013, doi:10.1021/ic4015465)."], "notes_on_the_results": {"notes": ["Relaxed LiBaB₉O₁₅: space group R-3c, 52 atoms in the primitive cell, 11.91 Å³ per atom, 2.58 g/cm³", "Neighbours: Li has 3 O at 1.93 Å [LiO₃ trigonal plane]. Ba has 12 O (6 at 2.93 and 6 at 3.14 Å). B1 has 4 O (2 at 1.47 and 2 at 1.49 Å). B2 has 3 O (2 at 1.36 and 1 at 1.41 Å). O1 has 2 B at 1.41 Å (120° apart) and 1 Li at 1.93 Å. O2 and O3 have 2 B at 1.36 to 1.49 Å (120 to 122° apart) and 1 Ba at 2.93 to 3.14 Å.", "Formation energy: −2.534 eV per atom, from bcc Li (space group Im-3m), bcc Ba (space group Im-3m), α-rhombohedral B (space group R-3m) and O₂ molecules.", "Magnetism: no moments survive from a start with parallel spins.", "Band gap (PBE): 5.69 eV, direct, at Γ."]}, "run_times": {"this_calculation": ["The learned potential PET-MAD, first guess at the structure, which DFT may not use (52 atoms): 15 s on 4 vCPUs (AMD EPYC).", "PBE single point, 2 runs (52 atoms): 8 s (80 k-points) and 10 s (3×3×3 k-mesh, spin-polarised) on 16 vCPUs (AMD EPYC).", "PBE relaxation (52 atoms, 3×3×3 k-mesh, 7 steps): 8 s on 16 vCPUs (AMD EPYC).", "PBE single point with band energies (52 atoms, 3×3×3 k-mesh, bands at 27 k-points): 18 s on 16 vCPUs (Intel Xeon).", "PBE single point with band energies (52 atoms, 3×3×3 k-mesh, bands at 3 k-points): 12 s on 4 vCPUs (AMD EPYC).", "Together these used 14 vCPU-minutes."]}}